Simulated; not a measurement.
{"formula": "Tl3NbSe3S", "space_group": "R3m", "property": "Bader charges", "method": {"name": "r²SCAN+rVV10, with Bader's analysis of the density", "program": "our DFT code", "known_error": "In our tests on over 100 crystals, our DFT code's and VASP's mean charges of an element differed by 0.01 e in the median, and by about 0.3 e at most, in perchlorates, where our DFT code's match a calculation with all the electrons."}, "notes": ["A Bader charge is not an oxidation state: in a salt it's usually smaller, and in an alloy it also counts how the atoms share the space.", "Our own script averages the atoms' charges, and gives any maximum of the density on a bond between two like atoms of a non-metal or metalloid to those atoms.", "The values leave out spin–orbit coupling.", "The remaining notes are on the crystal's structure and ground state.", "The gap in r²SCAN+rVV10 is typically 20 to 30% too narrow, by our tests.", "With spin–orbit coupling a gap in r²SCAN+rVV10 is usually too narrow, so it needn't be nearer the real one than the gap without."], "structure": {"cell": {"a": 11.163, "c": 6.615}, "sites": [["Tl", "9b", 0.1596, 0.8404, 0], ["Nb", "3a", 0, 0, 0.6434], ["Se", "9b", 0.1184, 0.8816, 0.5278], ["S", "3a", 0, 0, 0.9854]], "relaxed_in": "r²SCAN+rVV10", "starting_structure": "a calculated one from the Open Quantum Materials Database"}, "values": {"mean_charges_e": {"Tl": 0.57, "Nb": 1.73, "Se": -0.85, "S": -0.91}, "mean_basin_volumes_Å3": {"Tl": 30.0, "Nb": 15.3, "Se": 34.0, "S": 30.7}}, "ground_state": {"method": "r²SCAN+rVV10", "program": "our DFT code", "energy_above_hull_meV_per_atom": 6, "magnetic_order": "none"}, "run_times": {"this_property": ["Our DFT code, r²SCAN+rVV10 single point with Bader charges (8 atoms, 6×6×6 k-mesh): 46 s on 4 vCPUs (Intel Xeon)."]}}